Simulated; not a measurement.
{"material": "amorphous Si₆₆Ba₃₄ oxide", "family": "silicate glasses and oxynitrides", "design": {"base": "Si", "second": "Ba", "second_percent": 34, "third": null, "third_percent": 0, "fourth": null, "fourth_percent": 0, "nitrogen": 0}, "nominal_atomic_percent": {"Ba": 12.78, "O": 62.41, "Si": 24.81}, "method": "One cell of this glass, which learned potentials quenched from the melt and DFT then relaxed. One cell's values scatter about the glass's. Springs kept the hot anions from pairing. So fast a quench leaves more disorder than a real glass has, and the composition may really crystallise or unmix. VASP then calculated the cells in r²SCAN+rVV10 at one k-point, without spin. A cell counts as relaxed if no force is over 0.15 eV/Å. A learned potential proposes how the ions follow a strain or a field, and directions in which it slides are pinned. That can leave one cell's modulus a fifth too high. The moduli are Voigt's averages, an upper bound. Neighbours are counted within 1.32 times the cation's usual distance to its three nearest anions, and their means are over the cations. The mean bond length averages each kind of bond's median. The formation energy is from the elements' crystals and molecules, whose runs had their own cutoff and k-meshes, with no correction. The electrons' responses are plain r²SCAN's. The spectrum is of independent electrons on a finer mesh, with the empty bands raised by HSE06's shift. Tauc's line is fitted where α is 30,000 to 200,000 per cm, and no gap is given where it ends well below the cells' lowest transitions. The index is at 633 nm, from ε∞ in a finite field, with that spectrum's dispersion.", "check_against_measurements": {"summary": "Against measurements on dense films and bulk glasses of oxides and oxynitrides, this method's mean error, and its root-mean-square error in a change, were: density 1% low and 5% (45 cases); Young's modulus 18% low and 21% (29 cases); index 1% high and 3% (34 cases); dielectric constant κ 3% low and 37% (76 cases); Tauc gap 13% low and 23% (31 cases, and 1 with no value). Over amorphous materials of all sorts, they were 1% high and 2% for 50 bond lengths, and 1% high and 13% for 53 coordination numbers. No formation energy or thermal conductivity was compared.", "properties": {"density": {"bar": "met", "least_change_taken_as_resolved": "12%"}, "Young's modulus": {"bar": "missed, with an error in a change of 21% (23% among films), against a bar of 11% and 64% for predicting no change", "least_change_taken_as_resolved": "26%"}, "refractive index": {"bar": "missed, with an error in a change of 4.1% among films, against a bar of 3.5% and 19% for predicting no change", "least_change_taken_as_resolved": "7%"}, "dielectric constant κ": {"bar": "missed, with an error in a change of 37% (45% among films), against a bar of 15% and 90% for predicting no change", "least_change_taken_as_resolved": "57%"}, "Tauc gap": {"bar": "missed, with an error in a change of 23%, against a bar of 9% and 39% for predicting no change", "least_change_taken_as_resolved": "26%"}, "mean bond length": {"bar": "missed, with an error in a change of 2.7% among films, against a bar of 2% and 22% for predicting no change", "least_change_taken_as_resolved": "4%"}, "mean coordination number": {"bar": "missed, with an error in a change of 13% (15% among films), against a bar of 10% and 69% for predicting no change", "least_change_taken_as_resolved": "17%"}}}, "atoms_in_the_cell": {"Ba": 13, "O": 63, "Si": 25}, "density_g_per_cm3": 3.582, "youngs_modulus_gpa": 53.556, "mean_coordination": 5.132, "mean_bond_length_angstrom": 2.187, "formation_energy_ev_per_atom": -3.133, "static_dielectric_constant": 8.236, "refractive_index": 1.607, "tauc_gap_ev": 6.134, "bulk_modulus_gpa": 45.758, "shear_modulus_gpa": 20.521, "electronic_dielectric_constant": 2.543, "hse06_gap_between_levels_at_gamma_ev": 5.523, "failures": [], "structure_from_the_learned_potential": {"cubic_cell_side_angstrom": 11.781, "positions_angstrom": {"Ba": [[11.004, 1.227, 9.837], [9.413, 8.301, 8.135], [1.285, 9.455, 11.766], [3.348, 6.011, 1.166], [2.647, 1.107, 6.419], [2.616, 6.962, 8.039], [11.225, 8.39, 4.147], [1.559, 4.705, 4.72], [6.209, 8.029, 4.693], [5.551, 10.035, 8.345], [3.325, 1.635, 10.507], [4.054, 0.996, 2.433], [7.038, 11.471, 11.478]], "O": [[3.281, 11.499, 8.468], [3.655, 8.861, 5.254], [5.818, 3.088, 3.356], [8.351, 7.694, 0.359], [10.755, 9.697, 6.294], [1.496, 4.729, 7.464], [10.862, 7.627, 1.215], [5.889, 10.509, 5.74], [5.922, 1.0, 9.378], [0.153, 3.982, 9.841], [7.037, 8.065, 7.348], [4.697, 10.981, 0.581], [6.346, 6.214, 9.195], [3.827, 6.358, 10.213], [1.556, 7.13, 5.449], [7.676, 0.569, 6.415], [5.399, 2.053, 0.447], [11.091, 0.325, 0.739], [9.802, 9.895, 0.33], [8.568, 3.296, 6.225], [8.786, 7.185, 4.161], [6.166, 8.858, 1.36], [6.945, 4.1, 1.202], [7.881, 4.729, 3.624], [2.093, 8.886, 3.476], [8.49, 1.416, 8.784], [11.593, 5.298, 0.259], [0.846, 11.073, 7.598], [10.476, 8.068, 10.406], [4.497, 9.944, 2.97], [6.679, 9.071, 10.571], [8.193, 2.29, 2.608], [6.757, 3.292, 8.198], [10.115, 5.113, 5.136], [8.232, 10.616, 8.438], [10.793, 3.902, 7.501], [10.198, 0.295, 7.323], [4.927, 6.614, 6.91], [5.366, 4.331, 10.869], [0.108, 0.257, 5.322], [9.626, 0.77, 4.181], [0.07, 1.672, 2.948], [5.38, 1.343, 5.35], [3.576, 3.053, 4.717], [7.478, 5.563, 6.998], [11.049, 2.729, 5.176], [11.051, 10.367, 2.691], [1.019, 2.205, 8.213], [10.133, 5.463, 2.535], [1.902, 1.004, 1.108], [3.497, 8.577, 0.866], [7.091, 0.183, 3.84], [2.842, 11.419, 4.368], [2.188, 3.982, 11.636], [0.897, 6.174, 2.521], [8.762, 11.65, 1.864], [2.032, 9.21, 9.201], [5.968, 6.677, 11.729], [7.451, 2.722, 10.719], [11.725, 2.694, 0.378], [3.613, 6.559, 3.786], [5.963, 3.861, 5.822], [1.272, 11.527, 10.184]], "Si": [[11.352, 6.098, 1.647], [9.844, 8.246, 0.051], [0.629, 4.032, 11.421], [6.271, 3.288, 11.73], [11.124, 1.314, 4.357], [8.598, 0.173, 7.689], [7.228, 3.589, 2.701], [6.795, 8.081, 0.031], [10.11, 3.76, 6.051], [0.529, 3.734, 8.227], [5.325, 5.924, 10.411], [5.145, 2.902, 4.848], [9.191, 5.694, 3.853], [1.893, 10.769, 8.882], [4.649, 9.562, 1.344], [3.251, 9.948, 4.045], [0.402, 1.427, 1.334], [6.496, 0.124, 5.383], [6.347, 6.639, 7.614], [8.404, 0.792, 3.15], [2.715, 7.662, 4.493], [7.061, 2.1, 9.24], [10.221, 10.936, 1.508], [11.345, 11.122, 6.61], [7.216, 3.989, 6.822]]}}, "structure_relaxed_by_dft": {"cubic_cell_side_angstrom": 11.746, "positions_angstrom": {"Ba": [[10.973, 1.249, 9.791], [9.396, 8.241, 8.077], [1.281, 9.484, 0.067], [3.353, 5.987, 1.179], [2.65, 1.121, 6.431], [2.59, 6.946, 8.003], [11.204, 8.372, 4.117], [1.51, 4.681, 4.673], [6.191, 7.985, 4.666], [5.52, 9.98, 8.308], [3.332, 1.574, 10.522], [4.072, 0.984, 2.454], [7.021, 11.425, 11.424]], "O": [[3.269, 11.448, 8.466], [3.639, 8.833, 5.262], [5.814, 3.095, 3.345], [8.326, 7.635, 0.363], [10.72, 9.658, 6.255], [1.438, 4.739, 7.383], [10.836, 7.625, 1.202], [5.822, 10.478, 5.695], [5.898, 1.002, 9.347], [0.17, 3.996, 9.807], [7.012, 8.052, 7.304], [4.679, 10.95, 0.567], [6.346, 6.196, 9.169], [3.806, 6.317, 10.16], [1.532, 7.104, 5.417], [7.641, 0.54, 6.389], [5.427, 2.036, 0.478], [11.043, 0.323, 0.708], [9.728, 9.862, 0.323], [8.514, 3.262, 6.169], [8.776, 7.201, 4.184], [6.16, 8.829, 1.367], [6.961, 4.107, 1.194], [7.852, 4.755, 3.629], [2.099, 8.872, 3.465], [8.466, 1.4, 8.745], [11.545, 5.276, 0.269], [0.85, 11.023, 7.58], [10.438, 8.046, 10.352], [4.489, 9.924, 2.965], [6.652, 9.027, 10.538], [8.21, 2.315, 2.632], [6.745, 3.294, 8.171], [10.082, 5.1, 5.148], [8.217, 10.557, 8.412], [10.723, 3.843, 7.501], [10.171, 0.293, 7.282], [4.905, 6.594, 6.895], [5.359, 4.299, 10.832], [0.133, 0.244, 5.301], [9.598, 0.729, 4.183], [0.057, 1.665, 2.926], [5.356, 1.366, 5.345], [3.538, 3.051, 4.661], [7.47, 5.556, 6.962], [11.011, 2.712, 5.155], [11.038, 10.344, 2.653], [1.031, 2.205, 8.191], [10.122, 5.479, 2.56], [1.902, 0.949, 1.116], [3.498, 8.54, 0.861], [7.042, 0.21, 3.813], [2.846, 11.404, 4.38], [2.197, 3.981, 11.629], [0.92, 6.19, 2.5], [8.726, 11.626, 1.857], [2.003, 9.165, 9.224], [5.93, 6.647, 11.701], [7.454, 2.714, 10.686], [11.713, 2.675, 0.363], [3.638, 6.548, 3.785], [5.902, 3.884, 5.813], [1.246, 11.5, 10.167]], "Si": [[11.326, 6.101, 1.642], [9.805, 8.218, 0.036], [0.636, 4.026, 11.39], [6.278, 3.278, 11.701], [11.095, 1.294, 4.341], [8.574, 0.152, 7.658], [7.225, 3.602, 2.699], [6.775, 8.04, 0.035], [10.061, 3.726, 6.037], [0.517, 3.73, 8.191], [5.307, 5.89, 10.37], [5.11, 2.919, 4.822], [9.169, 5.703, 3.873], [1.876, 10.721, 8.878], [4.644, 9.534, 1.342], [3.254, 9.93, 4.058], [0.403, 1.403, 1.32], [6.45, 0.128, 5.358], [6.334, 6.623, 7.588], [8.378, 0.801, 3.149], [2.709, 7.638, 4.481], [7.048, 2.098, 9.207], [10.174, 10.905, 1.486], [11.321, 11.081, 6.585], [7.183, 3.983, 6.785]]}}, "run_times": ["melt and quench on the learned potential PET-MAD-S 1.6, 6 runs (99 to 101 atoms): 3,402 to 7,316 s each on 4 vCPUs (AMD EPYC, Intel Xeon).", "r²SCAN+rVV10 relaxation in VASP, 6 runs (99 to 101 atoms): 375 to 1,752 s each on 16 vCPUs (AMD EPYC, Intel Xeon).", "r²SCAN response to a field in VASP, 4 runs (101 atoms): 921 to 1,876 s each on 16 vCPUs (AMD EPYC, Intel Xeon).", "r²SCAN+rVV10 force constants in VASP, 4 runs (101 atoms): 423 to 724 s each on 16 vCPUs (AMD EPYC, Intel Xeon).", "r²SCAN+rVV10 elastic constants in VASP, 6 runs (99 to 101 atoms): 765 to 1,608 s each on 16 vCPUs (AMD EPYC, Intel Xeon).", "HSE06 levels in VASP, 4 runs (101 atoms): 267 to 347 s each on 16 vCPUs (AMD EPYC, Intel Xeon).", "r²SCAN optical spectrum in VASP, 4 runs (101 atoms): 506 to 1,217 s each on 16 vCPUs (AMD EPYC, Intel Xeon)."]}